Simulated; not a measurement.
{"formula": "Ca5NbN4F2", "space_group": "Amm2", "property": "magnetic ground state among collinear orders", "method": {"name": "r²SCAN", "program": "dft", "known_error": "On insulators without a U in our tests, it told rightly whether a magnet has a net moment or is an antiferromagnet in 124 of 135, missed measured ordered moments by 0.4 μB on average, and gave an order to 9 of 22 that really have none. Its competing phases and elements may have used any of our builds. Put on one zero, their energies agreed within 0.13 meV per atom in nine of ten, but about one magnetic run in fifty ended in another state."}, "notes": ["The moments are spins alone, and a site's is that within a sphere whose radius is about 0.4 of its atom's shortest bond.", "A label such as Ca1 counts that element's sites, in the structure's order."], "caution": "Some of these results are doubtful; see the notes after them.", "structure": {"cell": {"a": 6.941, "b": 9.635, "c": 5.79}, "sites": [["Ca", "2a", 0, 0, 0], ["Ca", "8f", 0.2705, 0.1763, 0.4987], ["Nb", "2b", 0.5, 0, 0.0091], ["N", "4c", 0.2756, 0, 0.2111], ["N", "4e", 0.5, 0.1673, 0.8123], ["F", "4d", 0, 0.2225, 0.8185]], "relaxed_in": "r²SCAN", "starting_structure": "a calculated one from the Alexandria database"}, "values": {"magnetic_order": "antiferromagnetic", "kind_of_order_is_decided_in_this_method": true, "net_moment_μB_per_formula_unit": 0.0, "site_moments_μB": {"Ca1": [0.03, -0.03], "Ca2": [0.02, -0.02], "Nb": [0.01, -0.01], "N1": [0.02, -0.02], "N2": [0.01, -0.01], "F": [0.01, -0.01]}, "list_of_orders": [{"order": "spins opposed in all of the Ca2–F pairs at 2.36 Å, all of the N1–N1 pairs at 3.12 Å, none of the Ca2–Ca2 pairs at 4.53 Å and all at 4.95 Å", "energy_meV_per_magnetic_atom": -2.2}, {"order": "the ground state's order (spins opposed in all of the Ca2–F pairs at 2.36 Å, none of the N1–N1 pairs at 3.12 Å, all of the Ca2–Ca2 pairs at 4.53 Å and all at 4.95 Å)", "energy_meV_per_magnetic_atom": -2.1}, {"order": "spins opposed in half of the Ca2–F pairs at 2.36 Å, half of the Ca2–Ca2 pairs at 4.53 Å and half at 4.95 Å", "energy_meV_per_magnetic_atom": -1.7}, {"order": "parallel spins", "energy_meV_per_magnetic_atom": 0}]}, "ground_state": {"method": "r²SCAN", "program": "dft", "energy_above_hull_meV_per_atom": 83}, "notes_on_the_results": {"notes": ["By their coarse meshes of k-points, the list's energies can be several meV off.", "Spins are parallel out to 2.27 Å, and opposed in all of the Ca2–F pairs at 2.36 Å and in none of the Ca2–N1 pairs at 2.38 Å. Each spin is spread over several atoms or lies between them. The spin density's absolute value adds up to 0.94 μB per formula unit, and the moments within atomic spheres, without their signs, to 0.19. The state that counts as parallel spins has a net moment of 1.00 μB per formula unit.", "This is the lowest state found from 20 collinear starts. The list's distances and energies, per magnetic atom, are from rougher runs with fewer k-points, on the structure relaxed from parallel spins. With the full k-points, and relaxed only where that promised a gain, this state lies 2.2 meV per magnetic atom below parallel spins. Relaxing this order promised next to no gain, so its structure is the one to which the parallel start relaxed. Most of the moment lies outside the spheres of the atoms that count as magnetic, so these energies aren't couplings between those atoms' spins. The list leaves out the starts that lost their opposed spins, or that were compared only on other k-points, and some higher states. With the full k-points, the start that is lowest in the list ends 0.1 meV per magnetic atom above this order, before either is relaxed. The atoms that count as magnetic here are all of the Ca, half of the N and all of the F."]}}